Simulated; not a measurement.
{"formula": "La8RuIr2Pd", "space_group": "P2/m", "property": "Mössbauer parameters", "of": {"nucleus": "193Ir"}, "method": {"name": "r²SCAN", "program": "dft", "known_error": "These runs use's own PAW data, which differ from the ground state's."}, "notes": ["Spin–orbit coupling is left out, which can move the gradients at and beside Ir. In our tests it moved some heavy elements' by next to nothing, and Bi's in Bi₂Se₃ by over half.", "Where the asymmetry is near 1, the signs and Vzz's axis say little."], "structure": {"cell": {"a": 6.824, "b": 8.623, "c": 6.854, "beta": 90.6}, "sites": [["La", "2m", 0.2776, 0, 0.6688], ["La", "2n", 0.2857, 0.5, 0.6593], ["La", "4o", 0.2242, 0.239, 0.1656], ["Ru", "1a", 0, 0, 0], ["Ir", "2l", 0.5, 0.2496, 0.5], ["Pd", "1b", 0, 0.5, 0]], "relaxed_in": "r²SCAN", "starting_structure": "a calculated one from the Alexandria database"}, "values": {"sites": {"Ir": {"isomer_shift_mm_per_s": 3.73, "quadrupole_splitting_mm_per_s": -2.65, "Vzz_1e21_V_per_m2": -15.0, "asymmetry": 0.95, "Vzz_axis": "towards a neighbouring La"}}}, "ground_state": {"method": "r²SCAN", "program": "dft", "energy_above_hull_meV_per_atom": 40, "magnetic_order": "none"}, "notes_on_the_results": {"notes": ["The parameters are for atoms at rest. Velocities are for the γ ray of 73 keV. The splitting has the sign of eQVzz, for the ground level's tabulated quadrupole moment Q of +751 mb (Stone, IAEA, INDC(NDS)-0833, 2021).", "By Löwdin's projections in the DFT code, Ir's d orbitals hold 8.09 electrons, and dxy + dx²−y² − (dxz + dyz)/2 − dz² is +0.02, with z along the axis of Vzz. These counts move charge from anions to cations, so they compare only between sites with like neighbours, and to about 0.03 electron. A positive imbalance makes Vzz more positive, but uneven p orbitals, which aren't counted, often outweigh it.", "The isomer shift is against Ir metal, from the density at the nucleus by a straight line that is fitted to the measured shifts of 7 sites. So few sites make the known error itself unsure, and five of them are complex ions, which we calculated in salts of our own choice."]}, "run_times": {"this_property": ["r²SCAN single point with electric field gradients (12 atoms, 480 k-points): 6.8 min on 4 vCPUs (Intel Xeon).", "r²SCAN single point with electric field gradients on a coarser k-mesh as a check (12 atoms, 200 k-points): 2.5 min on 4 vCPUs (Intel Xeon).", "r²SCAN single point (12 atoms, 200 k-points): 27 s on 16 vCPUs (Intel Xeon).", "Together these used 44 vCPU-minutes."]}}